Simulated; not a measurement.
{"formula": "GdPtBi", "space_group": "F-43m", "property": "magnetic moments under pressure", "method": {"name": "r²SCAN+rVV10, from cells of slightly less and more volume with the shape and atoms relaxed, at 0 K", "program": "dft", "known_error": "In our tests of r²SCAN on three strongly magnetic metals, the net moment's fall with pressure was within 12% of the measured one in two of them, but three times too small in YFe₂, and in 29 crystals whose d ln m/d ln V was 1 or more, another meta-GGA found no magnetic order in half, and typically differed by a factor of two in the rest."}, "notes": ["The values leave out spin–orbit coupling."], "caution": "The crystal's structure or ground state is in some doubt; see the notes after the results.", "structure": {"cell": {"a": 6.711}, "sites": [["Gd", "4a", 0, 0, 0], ["Pt", "4c", 0.25, 0.25, 0.25], ["Bi", "4b", 0.5, 0.5, 0.5]], "relaxed_in": "r²SCAN+rVV10", "starting_structure": "a calculated one from the Materials Project"}, "values": {"log_moment_slope_with_log_volume": 0.03, "hydrostatic_bulk_modulus_GPa": 99.0}, "ground_state": {"method": "r²SCAN+rVV10", "program": "dft", "energy_above_hull_meV_per_atom": 0, "magnetic_order": "antiferromagnetic"}, "notes_on_the_results": {"notes": ["With 2% less and more volume (steps of 0.02 in ln V), and the shape and atoms relaxed, in the same magnetic order, the pressure changes by +2.07 and −1.89 GPa, which is a bulk modulus of 99.0 GPa.", "The integral of the spin density's size, which is 2.43 μB per atom, changes by −0.05% when squeezed and by +0.05% when stretched, so d ln m/d ln V is 0.03.", "The remaining notes are on the crystal's structure and ground state.", "The ground state's bands, in r²SCAN+rVV10, touch or overlap only slightly, and that functional can close a real gap.", "r²SCAN+rVV10 can choose the wrong magnetic order in a metal."]}, "run_times": {"this_property": ["r²SCAN+rVV10 relaxation in a fixed cell, 5 runs (6 atoms, 784 k-points, spin-polarised): from 67 s (2 steps) to 2.3 min (3 steps) on 16 vCPUs, summing to 8.2 min."]}}